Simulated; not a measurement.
{"formula": "RbCu2F4", "space_group": "C2/c", "property": "magnetic ordering temperature, exchange couplings and magnons", "method": {"name": "r²SCAN+U (U = 3 eV on Cu) fit to collinear orders' energies, with a classical Monte Carlo", "program": "The DFT code and UppASD 6.0.2", "known_error": "Our tests had too few crystals with such spins to give its error."}, "notes": ["These values belong to the calculated collinear order, which may well not be the real one, and another order would have others.", "The couplings are from the energies of collinear orders, with the relaxed crystal held. 19 runs were made, in cells of up to 56 atoms. The k-meshes have 24 to 45 points.", "The Curie–Weiss temperature is much rougher than an ordering temperature, and can have the wrong sign where couplings compete.", "With the same couplings, quantum spins S would have mean-field and Curie–Weiss temperatures (S + 1)/S times as large as these classical ones.", "With a U the couplings and magnons may still be too strong. Classical spins order too low, which can hide that in the temperature.", "An element's sites are numbered as they come in the structure.", "The remaining notes are on the crystal's structure and ground state.", "In our tests on five chlorides and bromides, the gap in r²SCAN with a U was up to 1.5 eV too narrow. We have tested no fluoride, whose gap may be several eV too narrow.", "r²SCAN+U can choose the wrong magnetic order, or give one to a crystal that really has none.", "With a U, an order of the d orbitals can distort a crystal far more than it really does."], "caution": "The crystal's structure or ground state is in some doubt; see the notes after the results.", "values": {"neel_temperature_K": null}, "structure": {"cell": {"a": 8.412, "b": 10.643, "c": 6.002, "beta": 128.3}, "sites": [["Rb", "4e", 0, 0.377, 0.25], ["Cu", "4a", 0, 0, 0], ["Cu", "4c", 0.25, 0.25, 0], ["F", "8f", 0.121, 0.1792, 0.6341], ["F", "8f", 0.2277, 0.4117, 0.8497]], "relaxed_in": "r²SCAN+U (U = 3 eV on Cu)", "starting_structure": "a calculated one from the Alexandria database"}, "ground_state": {"method": "r²SCAN+U", "program": "dft", "energy_above_hull_meV_per_atom": 110, "magnetic_order": "antiferromagnetic", "kind_of_order_is_decided_in_this_method": false}, "notes_on_the_results": {"notes": ["Without a U, this fit gave KCuF₃ five times its measured temperature, so with spins on Cu none of the figures below is given as a value.", "They are fitted to E = −Σ J e·e over pairs of unit vectors, so a positive J favours parallel spins. There are 10 couplings, out to 7.2 Å, which take in those of longer bonds. Of the couplings, 2 are too small to tell from none, and taken as none. The fit misses the energies by 0.00 meV per spin, where those energies span 2.2 meV per spin. The spins are Cu2 1.0 μB, by the orders' net moments. One of the orders lies 0.62 meV per spin below the calculated order.", "The chief couplings in meV, each with the first atom's number of such neighbours and how their spins lie: Cu2–Cu2 −0.40 (2 at 3.32 Å, half opposed), +0.01 (2 at 6.00 Å, opposed), +0.09 (4 at 6.11 Å, half opposed), −0.01 (2 at 6.65 Å, opposed), +0.19 (2 at 6.78 Å, opposed), +0.46 (2 at 7.12 Å, parallel), +0.01 (2 at 7.12 Å, parallel), −0.04 (2 at 7.20 Å, half opposed).", "All of one atom's couplings add up to: Cu2 +0.56 meV. In such a sum each counts as positive where it favours this order. In the model, parallel spins lie 0.12 meV per spin below this order, with the structure held.", "Cooled in UppASD, the model ends in another collinear order, 0.62 meV per spin below this order. That gain is 68.7% of the cooled state's energy. In that state the Cu2–Cu2 pairs at 3.32 Å that are parallel in this order have a mean cosine of −1.00, and the Cu2–Cu2 pairs at 6.78 Å that are opposed in this order have a mean cosine of +1.00.", "In a classical Monte Carlo (UppASD) the cooled state orders at 4.8 K, against 7.0 K in mean field. That state isn't the collinear order that was calculated. The Curie–Weiss temperature is +3.1 K for these classical spins.", "The remaining notes are on the crystal's structure and ground state.", "The crystal's relaxation began in space group I4_1/a with 14 atoms in the primitive cell, and didn't keep that symmetry.", "The lowest calculated mixture of competing phases rests on the fitted energy of Cu, with which that metal's compounds are usually off by 0.1 eV for each of its atoms, and seldom by over 0.3. Alloys and other metal-rich compounds of Cu are left out in r²SCAN+U, and one of them might lower the mixture.", "The magnetic order is undecided, since a start with parallel spins from this structure ends lower.", "Against the structure on which the magnetic orders were first compared, the lowest one's relaxation strains the crystal by up to 9.5% and shifts atoms by up to 0.18 Å.", "Relaxed from the crystal's structure, a start with parallel spins ends as low or lower, so the magnetic order is in doubt."]}, "run_times": {"this_property": ["r²SCAN+U single point, 19 runs (spin-polarised): from 25 s (28 atoms, 45 k-points) to 3.2 min (56 atoms, 24 k-points) on 16 vCPUs, summing to 35 min.", "UppASD, classical Heisenberg Monte Carlo temperature scan with the model's ground state (4 spins and 36 couplings per cell, supercells of some thousands of spins): 36 s on 16 vCPUs (AMD EPYC).", "Together these used 9.4 vCPU-hours."]}}